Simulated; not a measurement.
{"formula": "GaBF4", "space_group": "I-42m", "property": "large polarons", "method": {"name": "r²SCAN, by Fröhlich's model and Feynman's solution of it, from the band masses, the Born charges and the vibrations at Γ", "program": "dft", "known_error": "In our tests on six simple semiconductors and halides, the electrons' coupling lay within 20% of the value that follows from measurements in five (listed by Devreese, arXiv:cond-mat/0004497) and was half of it in CuCl (whose measured phonon we took from memory), and holes, edges of d or f bands and compounds of Pb, Bi or Po weren't tested."}, "notes": ["Masses are in electron masses, at the polar phonons' energy from each band edge, and α is the Fröhlich coupling. The model leaves out short-range forces, which can trap a carrier whatever its α.", "Here k is in the reciprocal vectors of the cell that is given.", "The remaining notes are on the crystal's structure and ground state.", "The gap of a halide in r²SCAN is typically 25 to 35% too narrow, by our tests."], "caution": "Some of these results are doubtful; see the notes after them.", "values": {"electron_frohlich_coupling": null, "electron_polaron_binding_meV": null, "electron_polaron_mass_m_e": null, "hole_frohlich_coupling": null, "hole_polaron_binding_meV": null, "hole_polaron_mass_m_e": null, "mean_longitudinal_polar_phonon_meV": null}, "structure": {"cell": {"a": 5.218, "c": 6.757}, "sites": [["Ga", "2a", 0, 0, 0], ["B", "2b", 0, 0, 0.5], ["F", "8i", 0.1544, 0.1544, 0.3787]], "relaxed_in": "r²SCAN", "starting_structure": "a calculated one, made by putting other elements into a structure from the Materials Project or the Crystallography Open Database and relaxing it with the learned potential PET-OMat"}, "ground_state": {"method": "r²SCAN", "program": "dft", "energy_above_hull_meV_per_atom": 29, "magnetic_order": "none"}, "notes_on_the_results": {"notes": ["A vibration at Γ is imaginary, at 41i cm⁻¹, so the crystal would distort. That vibration's kinetic energy is 99% F.", "ε∞ is 2.29. What follows is for the undistorted crystal, and leaves out any vibration that stays imaginary with the long wave's own field. By the others, 1/ε∞ − 1/ε₀, as a mean over directions, is 0.394. The longitudinal polar modes that screen most lie between 19 and 137 meV. One mean stands for them only roughly. Of all this, only ε∞ counts as a value.", "Electrons, at the zone-boundary point k = (0.5, 0, 0.5): the conductivity mass is 0.88, and α uses ⟨√m⟩² = 0.90. Summed over the polar modes, α is 8.82, and with a mean phonon of 28 meV the length √(ħ/2mω) is 12.3 Å. The polaron is bound by 311 meV, and its mass is 57. The polaron's binding and mass are unsure, since so strongly coupled a carrier may well trap itself and hop, which a large polaron's model doesn't describe. None of these numbers for the electrons counts as a value, since the crystal would distort.", "Holes, at a point near k = (0.17, 0, 1): the conductivity mass is 3.4, and α uses ⟨√m⟩² = 3.8. Summed over the polar modes, α is 18.24, and with a mean phonon of 28 meV the length √(ħ/2mω) is 6.0 Å. The polaron is bound by 1060 meV, and its mass is 10000. With the band's anisotropy, the coupling is taken to add to the polaron's mass as α = 20.30 would in a round band. By direction and band, the masses run from about 1.8 to 6.4 or more, so one mass stands for them only roughly. The polaron's binding and mass are unsure, since so strongly coupled a carrier may well trap itself and hop, which a large polaron's model doesn't describe. None of these numbers for the holes counts as a value, since the crystal would distort.", "The remaining notes are on the crystal's structure and ground state.", "Another structure of this formula, one built by analogy with a form of InBF₄, in space group Pnma, lies 18 meV per atom below the crystal."]}, "run_times": {"this_property": ["r²SCAN DFPT Γ-point phonons, permittivity and Born charges with their ground state (6 atoms, 5×5×5 k-mesh, further k-points of its own for the field's response): 18 s on 4 vCPUs (AMD EPYC 9R45).", "r²SCAN single point with band energies, 2 runs (6 atoms, 5×5×5 k-mesh): 12 s (bands at 98 k-points) and 13 s (bands at 105 k-points) on 4 vCPUs (Intel Xeon).", "Together these used 2.9 vCPU-minutes."]}}